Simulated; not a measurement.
{"material": "amorphous Mg₀.₅Si₀.₅O₁.₂₉N₀.₁₄ on monolayer WS₂", "family": "amorphous insulators on monolayer channels", "design": {"channel": "WS2", "host": "Si", "guest": "Mg", "share": 0.5, "nitrogen": 0.1}, "what": "one periodic stack of amorphous Mg₀.₅Si₀.₅O₁.₂₉N₀.₁₄ and monolayer WS₂, with two interfaces", "formula": "Mg28W12H8N8O76S24Si28", "method": "A stack is periodic, with one perfect trigonal prismatic sheet of 12 formula units between the two faces of a film of the insulator. The film was melted and quenched alone by the learned potential PET-MAD, with every mass set to 25 u, and four hydrogens on each face, which extra anions balance (two H₂O in an oxide). Restraints kept it within 21 Å, the anions apart, and each hydrogen on an anion near its face. That potential, with D3's dispersion, laid the sheet on the film and set the stack's height. Then r²SCAN+rVV10 relaxed its atoms for up to about eight steps at Γ, and r²SCAN at one other k-point lined up the sheet and the film's middle by the potentials at their atoms. The insulator's edges are medians over 6 cells of the glass alone, which PET-MAD quenched and r²SCAN relaxed. They are from PBE0 with 1/ε∞ of exact exchange, in one snapshot of PET-MAD's zero-point and 300 K vibrations. The sheet is cut from the 2H crystal, as r²SCAN+rVV10 relaxes that. Its edges are the free sheet's in HSE06, each moved as spin–orbit coupling moves r²SCAN's. The code is our DFT code, but for the crystal, the spin–orbit shifts and the glass's ε∞, which are VASP's.", "check_against_measurements": {"summary": "This method failed its check, against 20 barriers for holes by photoemission on MoS₂ and WS₂ of one or more layers. A change of insulator was 1.31 eV off (root mean square), where 0.5 was allowed and predicting no change gives 1.28. The values were 1.0 eV off, and the worst, one each of TiO₂ and ZnO, 2.5 eV. Three changes of channel on silica were 0.95 eV off, against 0.57. Six conduction edges by internal photoemission were from 0.4 eV too low to 1.4 eV too high. These figures are from before hydrogen was tethered to the anions in the melt. The channel's gap, which the barrier for electrons subtracts, is unchecked, as are the density, the permittivity and the bonds.", "properties": {}}, "caveats": ["The barriers rest on the dipoles of the film's faces, which the potential and the assumed amount of hydrogen set, and the standard errors leave that out. The potential feels no long-range field, and nothing keeps a film unpolarised. So a stack's barriers are for the film's middle, between faces whose own can differ by 2 eV. An insulator that is grown on a sheet may meet it quite differently, and its screening of the sheet's gap isn't included.", "A stack has a gap if r²SCAN gives it over 0.3 eV at its one k-point. The others are averaged in, and the mean is unsound if they are the majority.", "By our own rule, a cell is partly crystallised if its cations' strongest Bragg peak is over half a perfect crystal's. Glassy ones have 0.15 to 0.4 of it, and some lie between.", "The hybrid's gaps of these glasses can miss those of real films by about 2 eV either way. Silica's is 9.9 eV against a measured 8.9 (Afanas'ev and Stesmans, 2000).", "The quick quench leaves defects in some films, such as molecules of water, or silicon with under four anions."], "against_photoemission": "This very pair wasn't compared. In the check's SiO₂ on monolayer WS₂, the barrier for holes is 0.97 eV above one group's measured value. In the check's SiO₂ on multilayer WS₂, the insulator's conduction edge over the channel's valence edge is 0.59 eV above one group's measured value, and the barrier for holes is 0.85 eV above one group's measured value. Nitrogen moves the valence edge, and this design may miss by another amount.", "this_stack": {"electron_barrier_ev": 2.527, "hole_barrier_ev": 2.078, "r2scan_gap_at_one_k_point_ev": 1.452}, "mean_of_all_stacks": {"electron_barrier_ev": 1.965, "hole_barrier_ev": 2.645, "percent_with_a_gap": 87.5}, "partly_crystallised": false, "strongest_bragg_peak_of_the_cations": 0.236, "closest_pair_across_without_hydrogen": {"atoms": "S–O", "angstrom": 2.78}, "hydrogens_on_no_anion": 0, "oxygens_with_two_or_more_hydrogens": 1, "silicons_with_under_four_anions": 0, "quench_ps": 14.7, "structure_from_learned_potential": {"lattice_angstrom": [[10.97, 0.0, 0.0], [-5.485, 9.5, 0.0], [0.0, 0.0, 26.099]], "sites_fractional": [["W", 0.1865, 0.6452, 0.0539], ["S", 0.8532, 0.3119, 0.9945], ["S", 0.8536, 0.3105, 0.1143], ["W", 0.353, 0.9779, 0.0537], ["S", 0.0186, 0.6442, 0.9945], ["S", 0.0212, 0.646, 0.1143], ["W", 0.1861, 0.145, 0.0539], ["S", 0.8524, 0.8106, 0.9945], ["S", 0.8531, 0.8121, 0.1143], ["W", 0.3534, 0.4792, 0.0543], ["S", 0.0198, 0.1449, 0.994], ["S", 0.0198, 0.1453, 0.1138], ["W", 0.5199, 0.812, 0.0538], ["S", 0.1873, 0.4786, 0.9941], ["S", 0.1866, 0.4789, 0.1138], ["W", 0.5181, 0.3092, 0.0549], ["S", 0.186, 0.9782, 0.994], ["S", 0.1868, 0.9789, 0.1137], ["W", 0.6864, 0.6459, 0.0546], ["S", 0.3545, 0.313, 0.9946], ["S", 0.3522, 0.312, 0.1141], ["W", 0.853, 0.9784, 0.0541], ["S", 0.5207, 0.6447, 0.9945], ["S", 0.5193, 0.6463, 0.1139], ["W", 0.6864, 0.1443, 0.0542], ["S", 0.3531, 0.8114, 0.9936], ["S", 0.3531, 0.8118, 0.1136], ["W", 0.8558, 0.4778, 0.055], ["S", 0.52, 0.1455, 0.9943], ["S", 0.5191, 0.1437, 0.1141], ["W", 0.0196, 0.8115, 0.0542], ["S", 0.6869, 0.4756, 0.9971], ["S", 0.6874, 0.4778, 0.1133], ["W", 0.0201, 0.3114, 0.054], ["S", 0.6867, 0.9782, 0.994], ["S", 0.6862, 0.978, 0.1139], ["O", 0.9762, 0.273, 0.5665], ["O", 0.181, 0.9198, 0.7012], ["Mg", 0.3375, 0.4706, 0.5534], ["Si", 0.7698, 0.2222, 0.3282], ["O", 0.5866, 0.523, 0.4169], ["Mg", 0.4757, 0.8929, 0.5876], ["O", 0.0529, 0.803, 0.5886], ["Si", 0.2443, 0.682, 0.4991], ["Mg", 0.5749, 0.6109, 0.2759], ["Mg", 0.3519, 0.118, 0.8433], ["O", 0.9833, 0.5266, 0.5773], ["O", 0.0459, 0.8405, 0.4352], ["Si", 0.8993, 0.8314, 0.3207], ["Mg", 0.5164, 0.543, 0.7423], ["O", 0.1938, 0.5569, 0.8478], ["Si", 0.0297, 0.1629, 0.5562], ["O", 0.9067, 0.4351, 0.6794], ["O", 0.3313, 0.7285, 0.4445], ["Si", 0.2381, 0.0781, 0.7262], ["O", 0.7999, 0.5997, 0.5474], ["Mg", 0.9587, 0.0997, 0.6746], ["N", 0.3816, 0.9507, 0.8475], ["Si", 0.0975, 0.6098, 0.8172], ["N", 0.9285, 0.1106, 0.392], ["O", 0.8418, 0.5831, 0.4266], ["O", 0.7243, 0.8081, 0.5698], ["O", 0.4966, 0.0097, 0.4469], ["Mg", 0.2431, 0.9236, 0.5585], ["O", 0.0285, 0.3608, 0.4507], ["O", 0.6764, 0.6911, 0.7076], ["Si", 0.619, 0.6277, 0.8592], ["O", 0.3738, 0.516, 0.6895], ["O", 0.9023, 0.8897, 0.6782], ["Mg", 0.071, 0.9437, 0.6412], ["O", 0.2336, 0.6702, 0.6792], ["N", 0.4485, 0.4271, 0.3086], ["O", 0.7465, 0.7324, 0.4783], ["O", 0.648, 0.0629, 0.337], ["O", 0.2427, 0.5113, 0.607], ["Si", 0.3467, 0.5748, 0.8278], ["O", 0.9292, 0.6936, 0.7373], ["Mg", 0.7413, 0.9343, 0.5082], ["Si", 0.6982, 0.6706, 0.5389], ["Mg", 0.031, 0.4056, 0.6276], ["Si", 0.8105, 0.9188, 0.8204], ["O", 0.65, 0.3393, 0.6287], ["O", 0.2229, 0.2072, 0.8667], ["Mg", 0.5218, 0.2956, 0.3189], ["Si", 0.84, 0.7731, 0.7226], ["O", 0.6236, 0.8655, 0.4407], ["O", 0.4532, 0.5727, 0.8723], ["O", 0.4781, 0.7567, 0.6348], ["N", 0.0733, 0.6391, 0.3795], ["O", 0.4158, 0.3359, 0.4835], ["O", 0.0692, 0.2373, 0.7828], ["Si", 0.3656, 0.6971, 0.3184], ["O", 0.1981, 0.2621, 0.5365], ["Si", 0.4806, 0.8591, 0.4257], ["O", 0.619, 0.2464, 0.5087], ["Si", 0.9313, 0.6375, 0.5885], ["O", 0.2755, 0.5387, 0.344], ["O", 0.2089, 0.7508, 0.7807], ["O", 0.4045, 0.2461, 0.5761], ["Mg", 0.8688, 0.4833, 0.3642], ["O", 0.723, 0.975, 0.79], ["O", 0.2362, 0.5326, 0.5046], ["Mg", 0.0506, 0.99, 0.4706], ["N", 0.187, 0.0566, 0.7898], ["O", 0.4429, 0.1214, 0.2794], ["O", 0.4613, 0.8187, 0.3639], ["O", 0.5292, 0.2731, 0.8201], ["O", 0.7938, 0.7372, 0.2711], ["Si", 0.1588, 0.7871, 0.3435], ["N", 0.2455, 0.0503, 0.4986], ["Mg", 0.3375, 0.8818, 0.6852], ["O", 0.6896, 0.4275, 0.7256], ["O", 0.2619, 0.7604, 0.3014], ["Si", 0.9001, 0.225, 0.4254], ["Si", 0.3344, 0.6125, 0.654], ["Si", 0.7419, 0.6612, 0.4217], ["O", 0.4529, 0.244, 0.3943], ["Si", 0.6619, 0.0213, 0.7398], ["O", 0.5669, 0.5046, 0.2128], ["Mg", 0.9325, 0.3118, 0.7419], ["Mg", 0.212, 0.4976, 0.4228], ["Mg", 0.5745, 0.2258, 0.7533], ["O", 0.7111, 0.7993, 0.8611], ["O", 0.8749, 0.8522, 0.7795], ["O", 0.5447, 0.5385, 0.5485], ["N", 0.4818, 0.951, 0.7441], ["Mg", 0.3416, 0.0543, 0.4297], ["O", 0.9473, 0.0552, 0.5088], ["Mg", 0.8092, 0.5384, 0.7877], ["O", 0.3134, 0.7987, 0.5408], ["O", 0.0381, 0.2993, 0.6855], ["Mg", 0.068, 0.8369, 0.7919], ["O", 0.6821, 0.5699, 0.9034], ["O", 0.4765, 0.7147, 0.2771], ["Si", 0.1034, 0.1393, 0.818], ["O", 0.843, 0.6048, 0.6427], ["O", 0.7291, 0.342, 0.3125], ["Si", 0.3147, 0.2095, 0.5241], ["O", 0.9454, 0.9949, 0.3064], ["O", 0.3377, 0.4675, 0.7848], ["Mg", 0.4468, 0.9796, 0.321], ["O", 0.0237, 0.074, 0.6052], ["Si", 0.7656, 0.4447, 0.67], ["O", 0.6126, 0.9993, 0.5361], ["O", 0.1542, 0.2626, 0.3224], ["O", 0.8376, 0.298, 0.3849], ["Si", 0.6251, 0.1118, 0.4935], ["Si", 0.9885, 0.1507, 0.3308], ["Mg", 0.6083, 0.38, 0.5567], ["O", 0.081, 0.642, 0.4837], ["O", 0.1647, 0.1479, 0.6936], ["Mg", 0.0526, 0.6186, 0.7108], ["O", 0.4062, 0.1716, 0.7123], ["Si", 0.3062, 0.3992, 0.3374], ["Mg", 0.4553, 0.1831, 0.6381], ["O", 0.7309, 0.1908, 0.7476], ["O", 0.312, 0.3868, 0.4029], ["O", 0.7739, 0.1454, 0.4667], ["O", 0.38, 0.9852, 0.6185], ["O", 0.0381, 0.813, 0.3153], ["Mg", 0.6823, 0.8173, 0.6494], ["O", 0.9946, 0.6631, 0.8401], ["Si", 0.4471, 0.3704, 0.4235], ["Mg", 0.7324, 0.9309, 0.3761], ["Mg", 0.2079, 0.343, 0.7238], ["O", 0.7312, 0.9966, 0.688], ["O", 0.9022, 0.2181, 0.3002], ["O", 0.6406, 0.5672, 0.8053], ["N", 0.787, 0.7706, 0.3707], ["O", 0.9551, 0.0324, 0.8489], ["Si", 0.3903, 0.8598, 0.797], ["O", 0.4319, 0.7377, 0.8082], ["Si", 0.0189, 0.686, 0.4331], ["Mg", 0.0141, 0.426, 0.5203], ["O", 0.2827, 0.9321, 0.3688], ["O", 0.9934, 0.4926, 0.776], ["H", 0.3562, 0.0965, 0.2623], ["H", 0.4829, 0.414, 0.2171], ["H", 0.8359, 0.7621, 0.2374], ["H", 0.6166, 0.5003, 0.1825], ["H", 0.3968, 0.9177, 0.882], ["H", 0.7813, 0.628, 0.91], ["H", 0.5383, 0.3655, 0.8208], ["H", 0.2048, 0.2473, 0.8966]]}, "structure_after_r2scan": {"lattice_angstrom": [[10.97, 0.0, 0.0], [-5.485, 9.5, 0.0], [0.0, 0.0, 26.099]], "sites_fractional": [["W", 0.218, 0.637, 0.0556], ["S", 0.8848, 0.3038, 0.9957], ["S", 0.8848, 0.3021, 0.1163], ["W", 0.3839, 0.9697, 0.0554], ["S", 0.0506, 0.636, 0.9956], ["S", 0.0526, 0.6378, 0.1161], ["W", 0.2172, 0.1364, 0.0554], ["S", 0.8834, 0.8024, 0.9955], ["S", 0.8842, 0.8036, 0.116], ["W", 0.3844, 0.4705, 0.0557], ["S", 0.0505, 0.1365, 0.9953], ["S", 0.0509, 0.1361, 0.1157], ["W", 0.5507, 0.8042, 0.0555], ["S", 0.2177, 0.4699, 0.9954], ["S", 0.2178, 0.4702, 0.1158], ["W", 0.5502, 0.3022, 0.0559], ["S", 0.217, 0.9696, 0.9952], ["S", 0.2175, 0.9701, 0.1156], ["W", 0.7172, 0.6368, 0.0559], ["S", 0.3849, 0.3038, 0.9954], ["S", 0.383, 0.3027, 0.1156], ["W", 0.8841, 0.9699, 0.0555], ["S", 0.5511, 0.6376, 0.996], ["S", 0.5503, 0.6385, 0.1156], ["W", 0.7178, 0.1369, 0.0557], ["S", 0.384, 0.8033, 0.9951], ["S", 0.3841, 0.8038, 0.1157], ["W", 0.8861, 0.4696, 0.0566], ["S", 0.5509, 0.1367, 0.9954], ["S", 0.5503, 0.1356, 0.1159], ["W", 0.0507, 0.803, 0.0557], ["S", 0.7194, 0.4688, 0.9973], ["S", 0.718, 0.4694, 0.1157], ["W", 0.0511, 0.303, 0.0557], ["S", 0.7177, 0.9706, 0.9953], ["S", 0.7176, 0.9702, 0.1157], ["O", 0.9669, 0.276, 0.5655], ["O", 0.1732, 0.9185, 0.6994], ["Mg", 0.3291, 0.4712, 0.5534], ["Si", 0.7596, 0.226, 0.3262], ["O", 0.577, 0.5268, 0.4177], ["Mg", 0.4715, 0.8937, 0.587], ["O", 0.0443, 0.8077, 0.5864], ["Si", 0.2366, 0.6824, 0.4984], ["Mg", 0.5679, 0.6136, 0.2744], ["Mg", 0.3447, 0.1209, 0.8422], ["O", 0.9767, 0.5313, 0.5764], ["O", 0.0386, 0.8409, 0.4354], ["Si", 0.8922, 0.8355, 0.3195], ["Mg", 0.5064, 0.5488, 0.7442], ["O", 0.1858, 0.5606, 0.8497], ["Si", 0.0199, 0.1653, 0.556], ["O", 0.9025, 0.442, 0.6792], ["O", 0.3234, 0.7297, 0.4436], ["Si", 0.2289, 0.0752, 0.7257], ["O", 0.7932, 0.6045, 0.5465], ["Mg", 0.95, 0.1013, 0.6754], ["N", 0.3766, 0.9554, 0.8477], ["Si", 0.0894, 0.6119, 0.8184], ["N", 0.9137, 0.1146, 0.389], ["O", 0.8321, 0.5837, 0.4259], ["O", 0.7166, 0.8119, 0.5688], ["O", 0.4867, 0.0116, 0.4457], ["Mg", 0.2415, 0.925, 0.5603], ["O", 0.0183, 0.3633, 0.4489], ["O", 0.6673, 0.6916, 0.7084], ["Si", 0.6099, 0.6284, 0.861], ["O", 0.3653, 0.5181, 0.6907], ["O", 0.8942, 0.8902, 0.6785], ["Mg", 0.0627, 0.9475, 0.6407], ["O", 0.2284, 0.6735, 0.6797], ["N", 0.4386, 0.4286, 0.3067], ["O", 0.7429, 0.7382, 0.4774], ["O", 0.6364, 0.0673, 0.3348], ["O", 0.236, 0.5137, 0.6072], ["Si", 0.3386, 0.5789, 0.8294], ["O", 0.9203, 0.6949, 0.7381], ["Mg", 0.7335, 0.9401, 0.5067], ["Si", 0.691, 0.6747, 0.5377], ["Mg", 0.0243, 0.4096, 0.6269], ["Si", 0.802, 0.92, 0.8213], ["O", 0.6456, 0.3435, 0.6278], ["O", 0.2183, 0.2099, 0.8647], ["Mg", 0.5113, 0.2968, 0.3188], ["Si", 0.8311, 0.7742, 0.723], ["O", 0.6148, 0.8674, 0.4394], ["O", 0.4441, 0.5755, 0.8743], ["O", 0.4719, 0.7569, 0.6345], ["N", 0.0624, 0.642, 0.3772], ["O", 0.4017, 0.3347, 0.4827], ["O", 0.0613, 0.2363, 0.7818], ["Si", 0.3575, 0.7002, 0.3171], ["O", 0.1887, 0.2623, 0.5373], ["Si", 0.4716, 0.8614, 0.4244], ["O", 0.6075, 0.2489, 0.5071], ["Si", 0.9238, 0.6413, 0.5877], ["O", 0.267, 0.542, 0.3428], ["O", 0.2005, 0.7564, 0.7831], ["O", 0.398, 0.2524, 0.5765], ["Mg", 0.8585, 0.487, 0.3617], ["O", 0.7146, 0.9775, 0.7914], ["O", 0.2278, 0.5326, 0.5039], ["Mg", 0.0357, 0.9652, 0.4832], ["N", 0.1762, 0.0529, 0.7892], ["O", 0.4288, 0.124, 0.2785], ["O", 0.4526, 0.8212, 0.3626], ["O", 0.5246, 0.2772, 0.8205], ["O", 0.7863, 0.74, 0.27], ["Si", 0.1505, 0.7906, 0.3422], ["N", 0.2399, 0.0489, 0.5014], ["Mg", 0.3337, 0.8853, 0.6847], ["O", 0.6836, 0.4296, 0.725], ["O", 0.2543, 0.7644, 0.3], ["Si", 0.8888, 0.2286, 0.4233], ["Si", 0.3275, 0.6143, 0.6543], ["Si", 0.7342, 0.6635, 0.421], ["O", 0.4436, 0.2461, 0.3939], ["Si", 0.6544, 0.0223, 0.7403], ["O", 0.5728, 0.4963, 0.2149], ["Mg", 0.9236, 0.317, 0.7401], ["Mg", 0.2046, 0.4971, 0.4228], ["Mg", 0.5673, 0.2291, 0.7533], ["O", 0.7036, 0.8002, 0.8624], ["O", 0.8643, 0.8523, 0.7801], ["O", 0.5373, 0.5422, 0.546], ["N", 0.4748, 0.9483, 0.7437], ["Mg", 0.3281, 0.0553, 0.4297], ["O", 0.9391, 0.0567, 0.5085], ["Mg", 0.8, 0.5378, 0.7872], ["O", 0.3068, 0.7978, 0.5406], ["O", 0.0305, 0.3015, 0.6847], ["Mg", 0.0537, 0.8356, 0.7941], ["O", 0.6664, 0.5667, 0.9064], ["O", 0.4678, 0.7162, 0.2757], ["Si", 0.0953, 0.1389, 0.8172], ["O", 0.836, 0.6096, 0.642], ["O", 0.7187, 0.3458, 0.3101], ["Si", 0.3054, 0.2099, 0.5248], ["O", 0.9345, 0.9979, 0.3048], ["O", 0.3278, 0.4699, 0.7866], ["Mg", 0.4359, 0.9826, 0.3195], ["O", 0.0115, 0.0754, 0.6051], ["Si", 0.7599, 0.449, 0.6693], ["O", 0.6037, 0.0025, 0.5346], ["O", 0.1435, 0.2664, 0.321], ["O", 0.8263, 0.3023, 0.3831], ["Si", 0.6148, 0.1145, 0.4919], ["Si", 0.977, 0.1544, 0.3288], ["Mg", 0.6002, 0.3829, 0.5559], ["O", 0.0733, 0.6417, 0.482], ["O", 0.156, 0.1464, 0.6933], ["Mg", 0.0491, 0.6265, 0.7113], ["O", 0.3978, 0.1697, 0.7124], ["Si", 0.2966, 0.4018, 0.3358], ["Mg", 0.4504, 0.1864, 0.6379], ["O", 0.7226, 0.1922, 0.7476], ["O", 0.3039, 0.3893, 0.4012], ["O", 0.7641, 0.1491, 0.4653], ["O", 0.3794, 0.9887, 0.6184], ["O", 0.0329, 0.8206, 0.3133], ["Mg", 0.6757, 0.8189, 0.6499], ["O", 0.9812, 0.6596, 0.8412], ["Si", 0.4378, 0.3726, 0.4231], ["Mg", 0.7246, 0.9327, 0.3749], ["Mg", 0.1992, 0.3432, 0.7234], ["O", 0.7246, 0.9982, 0.6886], ["O", 0.8916, 0.2222, 0.2975], ["O", 0.6325, 0.5685, 0.8071], ["N", 0.7792, 0.7716, 0.3694], ["O", 0.9484, 0.033, 0.8491], ["Si", 0.3824, 0.8621, 0.7971], ["O", 0.4244, 0.7404, 0.8092], ["Si", 0.01, 0.6858, 0.4317], ["Mg", 0.0038, 0.4274, 0.5188], ["O", 0.2739, 0.9341, 0.3684], ["O", 0.9907, 0.4971, 0.7757], ["H", 0.3396, 0.1, 0.2635], ["H", 0.4913, 0.4067, 0.2239], ["H", 0.8298, 0.761, 0.2366], ["H", 0.6281, 0.4814, 0.1892], ["H", 0.4425, 0.9617, 0.8763], ["H", 0.7638, 0.5922, 0.9032], ["H", 0.5346, 0.3699, 0.8218], ["H", 0.226, 0.2833, 0.8869]]}, "definitions": "The barrier for holes is the channel's valence edge less the insulator's, and that for electrons is the insulator's conduction edge less the channel's. By our own rule, the glass's valence edge passes over one filled level for every 20 anions, which in oxides usually puts it 0.2 to 0.7 eV under the highest, and with nitrogen can put it further. Its conduction edge passes over up to as many empty levels that are spread over fewer than ten atoms.", "run_times": ["r²SCAN and HSE06 on the channel in our DFT code, 2 runs (3 to 12 atoms): 22 to 28 s each on 16 vCPUs (AMD EPYC, Intel Xeon).", "melt, quench and vibrations of the glass with PET-MAD, 6 runs (126 atoms): 2,773 to 2,915 s each on 4 vCPUs (AMD EPYC).", "r²SCAN relaxation of the glass in our DFT code, 6 runs (126 atoms): 111 to 414 s each on 16 vCPUs (AMD EPYC).", "levels of the glass in our DFT code, once with HSE06 and twice with dielectric-dependent PBE0, 6 runs (126 atoms): 285 to 457 s each on 16 vCPUs (AMD EPYC).", "melt and quench of the film with PET-MAD, 16 runs (148 atoms): 2,473 to 2,885 s each on 4 vCPUs (AMD EPYC).", "relaxation of the sheet on the film with PET-MAD and D3, 16 runs (184 atoms): 605 to 832 s each on 4 vCPUs (AMD EPYC).", "r²SCAN+rVV10 relaxation of the stack in our DFT code, 16 runs (184 atoms): 73 to 186 s each on 16 vCPUs (AMD EPYC, Intel Xeon)."]}